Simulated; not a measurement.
{"formula": "SrScF5", "space_group": "Immm", "property": "effective masses", "method": {"name": "r²SCAN without spin–orbit coupling or phonons, as the bare bands' conductivity masses, averaged over each edge's carriers at 300 K", "program": "The DFT code and BoltzTraP2 26.3.1"}, "notes": ["A carrier's mass is the harmonic mean over directions.", "The distance to the next band is the least at one k-point, among the states within 0.1 eV of the edge.", "Values are capped at 50 mₑ. A heavier mass is only rough, and the interpolation's noise can make it far too light.", "The remaining notes are on the crystal's structure and ground state.", "The gap of a halide in r²SCAN is typically 25 to 35% too narrow, by our tests."], "caution": "Some of these results are doubtful; see the notes after them.", "structure": {"cell": {"a": 4.074, "b": 6.912, "c": 8.677}, "sites": [["Sr", "2a", 0, 0, 0], ["Sc", "2c", 0.5, 0.5, 0], ["F", "2d", 0.5, 0, 0.5], ["F", "4h", 0, 0.294, 0.5], ["F", "4i", 0, 0, 0.2721]], "relaxed_in": "r²SCAN", "starting_structure": "a calculated one from the Alexandria database"}, "values": {"electron_mass_mₑ": 4.0, "electron_masses_by_direction_mₑ": {"along a": 1.4, "along b": 26, "along c": "over 50"}, "electron_density_of_states_mass_mₑ": 11, "effective_density_of_conduction_states_at_300_K_per_cm3": 9.4e+20, "conduction_bottom_at": "Γ", "distance_to_the_next_conduction_band_eV": 0.21, "hole_mass_mₑ": 12, "hole_masses_by_direction_mₑ": {"along a": 9.7, "along c": 11, "along b": 16}, "hole_density_of_states_mass_mₑ": 17, "effective_density_of_valence_states_at_300_K_per_cm3": 1.8e+21, "valence_top_at": "Γ", "distance_to_the_next_valence_band_eV": 0.0}, "ground_state": {"method": "r²SCAN", "program": "dft", "energy_above_hull_meV_per_atom": 61, "magnetic_order": "none"}, "notes_on_the_results": {"notes": ["Electrons, whose edge lies at Γ: 1.40 mₑ along a, 25.9 along b and 23000 along c, with a harmonic mean of 3.99. Their density-of-states mass, with all bands and valleys, is 11.2 mₑ. At the edge's own wavevector, the next band lies 0.29 eV higher. Among the states within 0.1 eV of the edge, that vertical distance falls to about 0.21 eV."], "on_the_method": {"known_error": "We have no test on bands as narrow as its electrons' and holes', whose masses depend strongly on the functional, and whose real carriers often hop as small polarons."}}, "run_times": {"this_property": ["r²SCAN single point with band energies, 3 runs (7 atoms, 80 k-points): from 6 s (bands at 1 k-point) to 13 s (bands at 256 k-points) on 4 vCPUs (AMD EPYC), summing to 30 s.", "r²SCAN single point with band energies, 3 runs (7 atoms, 80 k-points): from 5 s to 9 s (both of those: bands at 320 k-points) on 16 vCPUs (AMD EPYC), summing to 21 s.", "BoltzTraP2, band interpolation and Boltzmann transport (7 atoms, 8 bands, 581 irreducible k-points): 13 s on 4 vCPUs (Intel Xeon).", "Together these used 8.5 vCPU-minutes."]}}